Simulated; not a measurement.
{"formula": "Mg4Co7As6", "space_group": "Im-3m", "property": "plasma frequency and Fermi velocity", "method": {"name": "r²SCAN", "program": "The DFT code and BoltzTraP2 26.3.1", "known_error": "In our tests on 28 metals, its plasma frequencies missed the measured ones by 13% in the median and were mostly too high, most of all in the magnets Fe and FeSn, at 1.7 and 2.6 times the measured."}, "notes": ["BoltzTraP2 interpolated the bands from 212 irreducible k-points. The sums over the Fermi surface are at 300 K, without spin–orbit coupling, averaged over magnetic domains. The plasma frequency is Drude's, unscreened. All electrons are taken to have one mean free path λ, which isn't calculated. Correlations that make electrons heavier are left out.", "These are the figures of the magnetic order that is given, and can change much with that order.", "The remaining notes are on the crystal's structure and ground state.", "r²SCAN puts the magnetic metals Cr, Fe and Co too low in energy beside many of their compounds, so one that has been made can seem unstable, most of all where that element is among its competing phases.", "r²SCAN can give a metal moments that are too large, or that the real one lacks, and can choose the wrong order."], "caution": "The crystal's structure or ground state is in some doubt; see the notes after the results.", "values": {"plasma_frequency_eV": 1.96, "rms_fermi_velocity_1e5_m_per_s": 2.8, "resistivity_times_mean_free_path_1e-16_ohm_m2": 37.9, "spin_polarisation_of_current_percent": -4}, "structure": {"cell": {"a": 7.727}, "sites": [["Mg", "8c", 0.25, 0.25, 0.25], ["Co", "2a", 0, 0, 0], ["Co", "12d", 0.25, 0, 0.5], ["As", "12e", 0.3154, 0, 0]], "relaxed_in": "r²SCAN", "starting_structure": "a guess, made by putting other elements into another crystal's structure, and relaxing or resizing it with learned potentials"}, "ground_state": {"method": "r²SCAN", "program": "dft", "energy_above_hull_meV_per_atom": 78, "magnetic_order": "ferrimagnetic", "kind_of_order_is_decided_in_this_method": false}, "notes_on_the_results": {"notes": ["The mean plasma frequency is 1.35 eV for the majority spin and 1.41 eV for the minority spin, which add in squares. In these sums the two spins have 0.14 and 0.11 states per eV and atom, with root-mean-square velocities of 2.62 and 3.02 × 10⁵ m/s. With one relaxation time, the current's spin polarisation is 4%, in favour of the minority spin.", "The remaining notes are on the crystal's structure and ground state.", "The magnetic order is undecided, since the lowest states are too close to rank with confidence.", "A non-collinear magnetic order, of which none was calculated, is likely to be lower.", "In its magnetic order, a distortion strains the crystal by up to 0.3%, which is averaged out in the structure that is given."]}, "run_times": {"this_property": ["r²SCAN single point with band energies, 5 runs (17 atoms, 8×8×8 k-mesh, spin-polarised): from 29 s (bands at 94 k-points) to 85 s (bands at 320 k-points) on 16 vCPUs (AMD EPYC), summing to 4.7 min.", "BoltzTraP2, band interpolation and Boltzmann transport, 3 runs (17 atoms, 9 bands): from 4 s (40 irreducible k-points) to 7 s (94 irreducible k-points) on 4 vCPUs (Intel Xeon), summing to 16 s.", "Together these used 77 vCPU-minutes."]}}